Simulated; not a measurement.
{"formula": "HoAu2", "space_group": "I4/mmm", "property": "phonon-limited electrical resistivity", "method": {"name": "Harmonic phonons and their coupling to the electrons by linear response in r²SCAN, without spin–orbit coupling, and then the Boltzmann equation, whose result our own script scales to the converged plasma energy", "program": "our DFT code", "known_error": "In our tests it gave 0.35 to 1.6 times the measured resistivities of 37 compounds, and typically 0.85 times, but no crystal in those tests has 4f moments."}, "notes": ["The mesh of phonons stands for a supercell 11 Å wide. The electrons' smearing of 0.4 eV, with which the phonons were calculated, can hide a weak charge-density wave. For the sums over the Fermi surface, the phonons and their coupling were interpolated onto a much denser mesh.", "The resistivity that is given without an axis is the inverse of the conductivity's mean over directions, the mean free path is a mean too, and the plasma energy a root mean square.", "The 4f moments of Ho, which would scatter the carriers too, are left out. Spin–orbit coupling is left out, which may matter with Au.", "In our tests on 20 superconductors, λ in r²SCAN was typically 1.5 times the value inferred from experiment.", "The remaining notes are on the crystal's structure and ground state.", "Ho is calculated as trivalent, with its 4f electrons held in the core, so their moment and levels are left out. Its PAW file is pslibrary's, regenerated with an added f projector that was set by agreement with VASP.", "The ground state's values with spin–orbit coupling are our DFT code's without it, plus the changes that VASP finds in r²SCAN, since our DFT code can't add it with our PAW files that hold 4f electrons in the core."], "caution": "Some of these results are doubtful; see the notes after them.", "values": {"resistivity_300K_microohm_cm": 9.9, "resistivity_by_axis_300K_microohm_cm": {"a": 11, "c": 8.2}, "resistivity_rise_300K_percent_per_K": 0.34, "resistivity_77K_microohm_cm": 2.1, "resistivity_of_8nm_wire_along_best_of_three_axes_300K_microohm_cm": 22, "current_weighted_mean_free_path_300K_nm": 17, "drude_lifetime_300K_fs": 19, "electronic_thermal_conductivity_by_wiedemann_franz_300K_W_per_m_K": 74, "plasma_energy_eV": 5.1, "plasma_energy_by_axis_eV": {"a": 5.0, "c": 5.3}, "root_mean_square_fermi_speed_1e6_m_per_s": 0.79, "states_of_both_spins_at_fermi_level_per_eV_per_atom": 0.33, "electron_phonon_coupling_lambda": 0.22, "transport_electron_phonon_coupling": 0.22, "phonon_energy_below_which_half_of_the_transport_coupling_lies_meV": 8.7, "phonon_energy_below_which_half_of_the_resistivity_at_77K_lies_meV": 8.5}, "structure": {"cell": {"a": 3.701, "c": 8.955}, "sites": [["Ho", "2a", 0, 0, 0], ["Au", "4e", 0, 0, 0.3352]], "relaxed_in": "r²SCAN", "starting_structure": "a measured one from the Crystallography Open Database"}, "ground_state": {"method": "r²SCAN", "program": "our DFT code", "energy_above_hull_meV_per_atom": 0, "magnetic_order_without_4f_moments": "none"}, "notes_on_the_results": {"notes": ["In μΩ cm, the resistivity is 1207 times the transport coupling, λ_tr, over the square of the plasma energy in eV, times 0.99 for how fully 300 K excites the phonons, and times 0.97 for the rest: the current favours the states that scatter least, and the bands change within kT of the Fermi level. The rise with temperature and the value at 77 K are by Ziman's formula, which at 77 K lay 10 to 80% above the full Boltzmann equation in our tests.", "The wire is a square one along c, the best of three directions at right angles, whose walls scatter every electron diffusely. Wires in other directions may differ: in our two tests on cubic metals, they gave up to 7% more in NiAl, and about twice as much in ReO₃.", "The mean free path isn't scaled to the converged plasma energy, and its convergence with the mesh for the Fermi surface wasn't checked. With an eighth of the points on the mesh for the Fermi surface, the resistivity comes out within 1%, and the wire's differs by 1%. The full mesh's density of states is within 3% of the converged one. The phonons' own mesh wasn't refined. The phonons were calculated directly at none of the wavevectors that would double the primitive cell, so an instability there could be missed."]}, "run_times": {"this_property": ["Our DFT code, r²SCAN single point (3 atoms, 147 k-points): 4 s on 4 vCPUs (AMD EPYC).", "Our DFT code, r²SCAN relaxation (3 atoms, 600 k-points, 3 steps): 13 s on 4 vCPUs (Intel Xeon).", "Our DFT code, r²SCAN relaxation (3 atoms, 3,888 k-points, 3 steps): 8 s on 16 vCPUs (AMD EPYC).", "Our DFT code, r²SCAN DFPT electron–phonon coupling with its ground state, Boltzmann resistivity and Eliashberg equations (3 atoms, 9×9×9 k-mesh, 3×3×3 q-mesh, 22×22×22 fine k- and q-mesh): 7.4 min on 16 vCPUs (AMD EPYC).", "Together these used 2.0 vCPU-hours."]}}